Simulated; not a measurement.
{"formula": "K4PbNp3O12", "space_group": "Im-3m", "property": "phonon spectrum", "method": {"name": "harmonic phonons by finite displacements in r²SCAN", "program": "Our DFT code for the forces and phonopy 4.13 for the interpolation, with our own scripts for the force constants and sums", "known_error": "In our tests of r²SCAN, 11 of 136 crystals with a measured structure had an imaginary mode, and in 7 crystals whose lowest mode was at 20i to 73i cm⁻¹, VASP's lay within 9 cm⁻¹ of it."}, "notes": ["The force constants are from frozen waves at 3 distinct wavevectors, on a superlattice that is at least 14 Å across.", "The LO–TO splitting is from Born charges and ε∞ found by perturbation theory in our DFT code with PBEsol+U, on the crystal as relaxed in PBEsol+U, with a U of 4 eV on Np, so the longitudinal modes and the highest frequency are less sure than the rest.", "The zone's boundary is listed only where a wave doubles the cell.", "The dispersion's lines are in the reciprocal axes of the conventional cell, and run from Γ up to the wave that doubles the primitive cell. A point with * is interpolated, which is least sure for the lowest branches, and can make a real mode imaginary. At ζ = 0 the longitudinal modes have their shift for that direction.", "A negative frequency is an imaginary one.", "The vibrations are calculated without spin–orbit coupling, which can shift them with such heavy atoms.", "We haven't tested the vibrations of any compound of Np, Pu, Am or Cm against measurement.", "The remaining notes are on the crystal's structure and ground state.", "A partly filled 5f shell has several states in r²SCAN, and a calculation can end in one that is up to 0.1 eV per atom above the lowest, with another gap and another ranking of the magnetic orders.", "The ground state's moments on neptunium are the spins alone, without the orbital moments that spin–orbit coupling brings. The real moments on neptunium, and their order, may be quite different, or they may vanish.", "r²SCAN puts the filled 5f levels of neptunium too high and the empty ones too low, so the real gap may be much wider than r²SCAN's, as it was by 1.5 to 2 eV in our tests of three dioxides.", "With spin–orbit coupling a gap in r²SCAN is usually too narrow, so it needn't be nearer the real one than the gap without.", "r²SCAN can choose the wrong magnetic order, or give one to a crystal that really has none."], "caution": "Some of these results are doubtful; see the notes after them.", "structure": {"cell": {"a": 8.653}, "sites": [["K", "8c", 0.25, 0.25, 0.25], ["Pb", "2a", 0, 0, 0], ["Np", "6b", 0, 0.5, 0.5], ["O", "12d", 0.25, 0, 0.5], ["O", "12e", 0.2795, 0, 0]], "relaxed_in": "r²SCAN", "starting_structure": "a calculated one from the Alexandria database"}, "values": {"has_imaginary_modes": true, "most_imaginary_frequency_cm-1": -42, "most_imaginary_at": "H", "highest_frequency_cm-1": 787, "optical_frequencies_at_gamma_cm-1": [-38, -38, -38, 72, 72, 72, 92, 92, 92, 95, 100, 100, 103, 103, 103, 106, 106, 106, 135, 135, 135, 135, 160, 160, 160, 160, 160, 160, 238, 238, 238, 247, 247, 247, 261, 261, 261, 272, 272, 272, 295, 295, 295, 336, 336, 336, 409, 409, 409, 455, 455, 602, 602, 602, 710, 745, 745], "frequencies_at_zone_boundary_cm-1": {"H": [-42, -42, -42, 60, 60, 60, 62, 62, 62, 97, 97, 97, 101, 101, 101, 110, 111, 111, 111, 113, 113, 113, 120, 120, 157, 157, 157, 165, 165, 165, 245, 245, 245, 250, 250, 250, 253, 253, 253, 262, 262, 262, 316, 316, 316, 323, 323, 323, 387, 387, 409, 409, 409, 607, 607, 607, 621, 715, 715, 762], "N": [29, 45, 66, 75, 78, 79, 83, 85, 90, 95, 98, 99, 101, 104, 105, 106, 106, 106, 107, 116, 117, 119, 119, 121, 125, 142, 144, 147, 148, 178, 207, 229, 239, 242, 245, 251, 256, 264, 265, 266, 273, 292, 295, 307, 310, 314, 314, 324, 326, 326, 377, 387, 409, 495, 605, 667, 712, 738, 740, 773]}, "dispersion_cm-1": {"(ζ, 0, 0)": {"ζ = 0": [-38, -38, -38, 0, 0, 0, 72, 72, 73, 92, 92, 95, 95, 100, 100, 103, 103, 103, 106, 106, 113, 135, 135, 135, 148, 160, 160, 160, 160, 160, 160, 238, 238, 238, 247, 247, 261, 261, 261, 264, 272, 272, 278, 295, 295, 295, 336, 336, 336, 409, 409, 455, 455, 491, 602, 602, 710, 728, 745, 745], "ζ = 1/2*": [-40, 31, 31, 58, 58, 77, 77, 81, 95, 96, 98, 98, 98, 101, 101, 101, 106, 106, 106, 111, 111, 113, 131, 134, 135, 135, 139, 159, 171, 171, 225, 233, 233, 242, 249, 249, 253, 253, 259, 261, 279, 279, 291, 299, 310, 310, 326, 326, 330, 352, 409, 409, 447, 522, 605, 605, 708, 733, 740, 759], "ζ = 1": [-42, -42, -42, 60, 60, 60, 62, 62, 62, 97, 97, 97, 101, 101, 101, 110, 111, 111, 111, 113, 113, 113, 120, 120, 157, 157, 157, 165, 165, 165, 245, 245, 245, 250, 250, 250, 253, 253, 253, 262, 262, 262, 316, 316, 316, 323, 323, 323, 387, 387, 409, 409, 409, 607, 607, 607, 621, 715, 715, 762]}, "(ζ, ζ, 0)": {"ζ = 0": [-38, -38, -38, 0, 0, 0, 72, 72, 73, 92, 92, 95, 95, 100, 100, 103, 103, 103, 106, 106, 113, 135, 135, 135, 148, 160, 160, 160, 160, 160, 160, 238, 238, 238, 247, 247, 261, 261, 261, 264, 272, 272, 278, 295, 295, 295, 336, 336, 336, 409, 409, 455, 455, 491, 602, 602, 710, 728, 745, 745], "ζ = 1/4*": [-18, 27, 33, 43, 49, 63, 73, 76, 87, 95, 96, 102, 102, 102, 102, 104, 105, 107, 108, 112, 112, 127, 130, 130, 133, 140, 148, 151, 166, 174, 184, 224, 233, 246, 246, 249, 251, 256, 262, 267, 277, 285, 290, 294, 298, 301, 330, 332, 332, 376, 409, 416, 421, 494, 604, 639, 707, 741, 743, 756], "ζ = 1/2": [29, 45, 66, 75, 78, 79, 83, 85, 90, 95, 98, 99, 101, 104, 105, 106, 106, 106, 107, 116, 117, 119, 119, 121, 125, 142, 144, 147, 148, 178, 207, 229, 239, 242, 245, 251, 256, 264, 265, 266, 273, 292, 295, 307, 310, 314, 314, 324, 326, 326, 377, 387, 409, 495, 605, 667, 712, 738, 740, 773]}, "(ζ, ζ, ζ)": {"ζ = 0": [-38, -38, -38, 0, 0, 0, 72, 72, 73, 92, 92, 95, 95, 100, 100, 103, 103, 103, 106, 106, 113, 135, 135, 135, 148, 160, 160, 160, 160, 160, 160, 238, 238, 238, 247, 247, 261, 261, 261, 264, 272, 272, 278, 295, 295, 295, 336, 336, 336, 409, 409, 455, 455, 491, 602, 602, 710, 728, 745, 745], "ζ = 1/2*": [73, 73, 73, 77, 77, 77, 88, 88, 88, 90, 90, 103, 105, 105, 105, 107, 107, 107, 114, 114, 116, 116, 116, 140, 142, 142, 142, 150, 150, 150, 186, 222, 222, 244, 244, 244, 274, 274, 274, 290, 290, 290, 296, 296, 316, 316, 316, 322, 322, 322, 322, 394, 394, 394, 667, 667, 733, 733, 733, 787], "ζ = 1": [-42, -42, -42, 60, 60, 60, 62, 62, 62, 97, 97, 97, 101, 101, 101, 110, 111, 111, 111, 113, 113, 113, 120, 120, 157, 157, 157, 165, 165, 165, 245, 245, 245, 250, 250, 250, 253, 253, 253, 262, 262, 262, 316, 316, 316, 323, 323, 323, 387, 387, 409, 409, 409, 607, 607, 607, 621, 715, 715, 762]}}, "density_of_states": {"bin_width_cm-1": 40, "percent_of_modes": [2, 9, 24, 11, 3, 5, 13, 9, 6, 2, 3, 1, 1, 0, 0, 2, 1, 2, 4, 1], "percent_imaginary": 0.9}, "mean_frequency_cm-1": null, "zero_point_energy_meV_per_atom": null, "vibrational_entropy_J_per_K_mol_atoms": null, "isochoric_heat_capacity_J_per_K_mol_atoms": null}, "ground_state": {"method": "r²SCAN", "program": "our DFT code", "energy_above_hull_meV_per_atom": 0, "magnetic_order": "antiferromagnetic"}, "notes_on_the_results": {"notes": ["There are imaginary modes at 2 of the 3 wavevectors that were calculated. The lowest calculated mode is 42i cm⁻¹ at H. It has 100% of its kinetic energy on O. O moves furthest. So the crystal would distort at 0 K, unless zero-point motion prevents it. Heat can make such a structure stable, which harmonic phonons can't show.", "The optical frequencies at Γ are without the shift of the longitudinal modes, which takes none above the highest.", "The sums over the modes don't count as values, since they need every mode to be real. With every imaginary mode, which is 0.9% of all, taken as a real one of the same size, the sums over the zone give a mean frequency of 243 cm⁻¹, a zero-point energy of 45.1 meV per atom, and at 298 K an entropy of 30.0 and a heat capacity of 21.6 J/(K·mol of atoms).", "The forces are those of its calculated antiferromagnetic order at 0 K.", "The remaining notes are on the crystal's structure and ground state.", "The ground state's band edges weren't searched for again with spin–orbit coupling, so its gap with that may be too wide."]}, "run_times": {"this_property": ["Our DFT code, r²SCAN single point, 21 runs (spin-polarised): from 70 s (40 atoms, 4×4×4 k-mesh) to 18 min (80 atoms, 32 k-points) on 16 vCPUs (Intel Xeon), summing to 3.0 h.", "Our DFT code, PBEsol+U single point, 3 runs (40 atoms, spin-polarised): from 32 s (3×3×3 k-mesh) to 87 s (54 k-points) on 4 vCPUs (Intel Xeon), summing to 2.6 min.", "Our DFT code, PBEsol+U search for the lowest filling of the orbitals (40 atoms, 4 k-points, spin-polarised, light settings): 25 s on 4 vCPUs (Intel Xeon).", "Our DFT code, PBEsol+U relaxation (40 atoms, 3×3×3 k-mesh, spin-polarised, 6 steps): 83 s on 16 vCPUs (Intel Xeon).", "Our DFT code, PBEsol+U single point with band energies, 2 runs (40 atoms, 54 k-points, spin-polarised): 59 s (bands at 27 k-points) and 62 s (bands at 30 k-points) on 16 vCPUs (Intel Xeon).", "Our DFT code, PBEsol+U DFPT permittivity and Born charges with their ground state (40 atoms, 32 k-points, 144-point k-mesh for the field's response in a reduced basis, spin-polarised): 9.8 min on 32 vCPUs (Intel Xeon).", "phonopy, phonon spectrum and thermal properties from given force constants (20 atoms): 3 s on 4 vCPUs (Intel Xeon).", "phonopy, phonon density of states from given force constants (20 atoms): 2 s on 4 vCPUs (Intel Xeon).", "phonopy, phonon dispersion from given force constants (20 atoms): 2 s on 4 vCPUs (Intel Xeon).", "Together these used 55 vCPU-hours."]}}